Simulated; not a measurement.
{"formula": "HfMnNi6", "space_group": "P6_3/mmc", "property": "relaxed structure and formation energy", "method": {"name": "r²SCAN", "program": "dft", "known_error": "On magnetic metals in our tests, it missed measured formation enthalpies by 0.08 eV per atom and volumes by 2% on average. Its competing phases and elements may have used any of our builds. Put on one zero, their energies agreed within 0.13 meV per atom in nine of ten, but about one magnetic run in fifty ended in another state."}, "notes": ["A learned potential took the relaxation's first steps, and DFT finished it. No distortion of lower symmetry was looked for, except any that an order of spins or orbitals brings, so the crystal may be unstable against one.", "The values with spin–orbit coupling rest on a further run, with no atom moved and the spins started along c. All the others leave it out.", "The hull is built from a list of measured and predicted phases of these elements, in the same method. Most of those were relaxed by a learned potential and then loosely by DFT, which in a few left the potential's cell as it was.", "In our tests the cohesive energies of 22 transition metals missed by 0.4 eV per atom on average, and a compound carries its elements' errors in proportion.", "The states at the Fermi level are averaged over about 0.1 eV.", "A label such as Ni1 counts that element's sites, in the structure's order.", "The formation energy is relative to hcp Hf, antiferromagnetic δ-Mn (lower in r²SCAN than its usual form) and ferromagnetic fcc Ni.", "Our list of phases has no other structure of this formula, so none was compared.", "r²SCAN can give a metal moments that are too large, or that the real one lacks, and can choose the wrong order."], "values": {"formation_energy_eV_per_atom": -0.293, "energy_above_hull_meV_per_atom": 58, "cohesive_energy_eV_per_atom": 4.98, "band_gap_eV": 0.0, "states_at_fermi_level_per_eV_per_atom": 0.67, "unenhanced_sommerfeld_coefficient_mJ_per_K2_per_mol_of_atoms": 1.58, "density_g_per_cm3": 10.19, "volume_Å3_per_atom": 11.93, "magnetic_order": "ferromagnetic", "kind_of_order_is_decided_in_this_method": true, "net_moment_μB_per_formula_unit": 5.58, "formation_energy_with_spin_orbit_eV_per_atom": -0.296, "band_gap_with_spin_orbit_eV": 0.0, "states_at_fermi_level_with_spin_orbit_per_eV_per_atom": 0.68, "dimensions_of_bonding": 3, "is_polar": false, "nearest_neighbours_Å": {"Ni–Ni": 2.41, "Mn–Ni": 2.56, "Hf–Ni": 2.57}, "neighbours": {"Hf": "12 Ni (6 at 2.57 and 6 at 2.61 Å) [cuboctahedron]", "Mn": "12 Ni (6 at 2.56 and 6 at 2.58 Å) [anticuboctahedron]", "Ni1": "8 Ni (4 at 2.53 and 4 at 2.57 Å), 2 Mn at 2.56 Å and 2 Hf at 2.57 Å [cuboctahedron]", "Ni2": "8 Ni (2 at 2.41, 4 at 2.53 and 2 at 2.74 Å), 2 Mn at 2.58 Å and 2 Hf at 2.61 Å [anticuboctahedron]"}, "shortest_distances_of_other_pairs_Å": {"Hf–Mn": 3.63}, "lowest_mixture_of_other_formulas": [{"formula": "MnNi3", "space_group": "Pm-3m", "share_of_atoms": 0.5, "formation_energy_eV_per_atom": -0.203, "structure_is_from": "the Materials Project"}, {"formula": "HfNi3", "space_group": "P6_3/mmc", "share_of_atoms": 0.5, "formation_energy_eV_per_atom": -0.501}], "energy_above_that_mixture_meV_per_atom": 58}, "structure": {"cell": {"a": 5.148, "c": 8.32}, "sites": [["Hf", "2a", 0, 0, 0], ["Mn", "2c", "1/3", "2/3", 0.25], ["Ni", "6g", 0.5, 0, 0], ["Ni", "6h", 0.8224, 0.6448, 0.25]], "relaxed_in": "r²SCAN", "before_relaxation": {"source": "a calculated one, made by putting other elements into a structure from the Materials Project or the Crystallography Open Database and relaxing it with the learned potential PET-OMat", "space_group": "P6_3/mmc", "cell": {"a": 5.159, "c": 8.339}, "sites": [["Hf", "2a", 0, 0, 0], ["Mn", "2c", "1/3", "2/3", 0.25], ["Ni", "6g", 0.5, 0, 0], ["Ni", "6h", 0.8239, 0.6478, 0.25]]}}, "run_times": {"relaxation_and_ground_state": ["The learned potential PET-OMat, first guess at the structure, which DFT may not use (16 atoms): 9 s on 4 vCPUs (Intel Xeon).", "r²SCAN single point, 7 runs (16 atoms, spin-polarised): from 17 s (75 k-points) to 88 s (320 k-points, light settings) on 4 vCPUs, summing to 5.8 min.", "r²SCAN single point, 2 runs (32 atoms, spin-polarised, light settings): 4 s (192 k-points) and 5 s (160 k-points) on one H100 GPU.", "r²SCAN single point, 3 runs (32 atoms, spin-polarised): from 43 s (160 k-points, light settings) to 74 s (300 k-points) on 16 vCPUs (AMD EPYC), summing to 3.1 min.", "r²SCAN relaxation (16 atoms, 320 k-points, spin-polarised, 6 steps): 13 s on 16 vCPUs (AMD EPYC).", "r²SCAN relaxation (32 atoms, 147 k-points, spin-polarised, 9 steps): 11 s on one H100 GPU.", "r²SCAN single point with band energies (16 atoms, 600 k-points, bands at 125 k-points, spin-polarised): 2.4 min on 4 vCPUs (Intel Xeon 6975P-C).", "r²SCAN single point with density of states (16 atoms, 144 k-points, 1,152-point k-mesh for the density of states, spin-polarised): 67 s on 4 vCPUs (Intel Xeon 6975P-C).", "r²SCAN+SOC single point with density of states (16 atoms, 144 k-points, 1,152-point k-mesh for the density of states): 69 s on 16 vCPUs (Intel Xeon).", "Together these used 1.8 vCPU-hours and 20 s of an H100."]}}